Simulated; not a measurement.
{"formula": "Li4TaN3", "space_group": "Ibca", "property": "lattice thermal conductivity", "of": {"temperature_K": 600}, "method": {"name": "the phonons' Boltzmann equation with three-phonon, four-phonon and isotope scattering, and wave-like tunnelling between branches, on forces from r²SCAN", "program": "The DFT code, phono3py 4.13 and FourPhonon 1.3, with our own scripts for the force constants", "known_error": "In our test of r²SCAN near 300 K on 7 crystals with such strongly damped phonons, it was typically a factor of 1.4 from the measured value, and mostly too low."}, "notes": ["The conductivity is a mean over directions, for the perfect lattice as it is at 0 K, whether or not that survives to this temperature.", "The force constants were fitted to the forces in 46 randomly displaced supercells, with Born charges found by perturbation theory with r²SCAN.", "The strongest bonds set the cubic forces' share, which says little of a loosely held atom.", "The carriers' medians are weighted by the heat that each mode carries, and that of the free path needn't be the product of the other two. These medians follow whichever modes still carry the heat, so more scattering can raise them.", "Branches are counted from the lowest at each wavevector.", "The phonons' mesh has 210 wavevectors, and a listed mode's share of the heat is that of all its equivalent wavevectors together. The modes nearest Γ also stand for the longer waves that the mesh misses, so their shares, and those of the lowest frequencies, depend on the mesh.", "Tunnelling between branches is in the conductivity, and is left out of the shares of the heat and of the medians.", "Wavevectors q are in the reciprocal axes of the conventional cell.", "The values leave out spin–orbit coupling.", "The remaining notes are on the crystal's structure and ground state.", "The gap in r²SCAN is typically 20 to 30% too narrow, by our tests."], "caution": "Some of these results are doubtful; see the notes after them.", "structure": {"cell": {"a": 4.886, "b": 9.678, "c": 14.094}, "sites": [["Li", "8c", 0.093, 0, 0.25], ["Li", "8e", 0, 0.25, 0.2257], ["Li", "16f", 0.0239, 0.0354, 0.0854], ["Ta", "8e", 0, 0.25, 0.419], ["N", "8d", 0.25, 0.3659, 0], ["N", "16f", 0.1819, 0.1246, 0.8364]], "relaxed_in": "r²SCAN", "starting_structure": "a measured one from the Crystallography Open Database"}, "values": {"conductivity_W_per_m_K": 3.3, "conductivity_by_axis_W_per_m_K": {"a": 3.5, "b": 3.2, "c": 3.1}, "isotopically_pure_conductivity_W_per_m_K": 3.3, "conductivity_in_100_nm_grains_W_per_m_K": 2.7, "conductivity_by_axis_within_one_100_nm_grain_W_per_m_K": {"a": 3.1, "b": 2.6, "c": 2.5}, "frequency_below_which_heat_is_carried_in_100_nm_grains_cm-1": {"50%": 72, "90%": 405}, "percent_of_heat_by_the_lowest_three_branches_in_100_nm_grains": 64, "lattice_thermal_diffusivity_mm2_per_s": 0.92, "isochoric_heat_capacity_MJ_per_m3_K": 3.6, "heat_carriers": {"median_free_path_nm": 20, "median_speed_km_per_s": 3.3, "median_lifetime_ps": 5.7, "percent_of_heat_capacity_that_carries_half_the_heat": 0.49}, "frequency_below_which_heat_is_carried_cm-1": {"50%": 63, "90%": 328}, "percent_of_heat_by_frequency_cm-1": {"0 to 100": 76, "100 to 200": 8, "200 to 300": 4, "300 to 400": 3, "400 to 500": 2, "500 to 600": 1, "over 600": 4}, "percent_of_heat_by_branch": {"1": 21, "2": 29, "3": 22, "4": 5, "5": 2, "6": 2, "7 to 96": 20}, "modes_that_carry_the_most_heat": [{"branch": 2, "at": "q = (0, 1/5, 1/3)", "equivalent_wavevectors": 4, "frequency_cm-1": 40, "speed_km_per_s": 3.6, "lifetime_ps": 27, "percent_of_heat": 4.9}, {"branch": 3, "at": "q = (0, 1/5, 0)", "equivalent_wavevectors": 2, "frequency_cm-1": 43, "speed_km_per_s": 6.0, "lifetime_ps": 19, "percent_of_heat": 4.5}, {"branch": 3, "at": "q = (0, 0, 1/3)", "equivalent_wavevectors": 2, "frequency_cm-1": 46, "speed_km_per_s": 5.6, "lifetime_ps": 16, "percent_of_heat": 4.0}, {"branch": 2, "at": "q = (1/7, 1/5, 0)", "equivalent_wavevectors": 4, "frequency_cm-1": 44, "speed_km_per_s": 3.5, "lifetime_ps": 16, "percent_of_heat": 3.1}, {"branch": 2, "at": "q = (1/7, 0, 1/3)", "equivalent_wavevectors": 4, "frequency_cm-1": 43, "speed_km_per_s": 3.1, "lifetime_ps": 18, "percent_of_heat": 2.9}, {"branch": 1, "at": "q = (1/7, 1/5, 1/3)", "equivalent_wavevectors": 8, "frequency_cm-1": 48, "speed_km_per_s": 3.0, "lifetime_ps": 11, "percent_of_heat": 2.7}, {"branch": 2, "at": "q = (1/7, 1/5, 1/3)", "equivalent_wavevectors": 8, "frequency_cm-1": 52, "speed_km_per_s": 3.4, "lifetime_ps": 8.4, "percent_of_heat": 2.6}, {"branch": 3, "at": "q = (0, 1/5, 1/3)", "equivalent_wavevectors": 4, "frequency_cm-1": 60, "speed_km_per_s": 5.3, "lifetime_ps": 6.0, "percent_of_heat": 2.3}], "heat_capacity_weighted_anharmonic_linewidth_percent_of_frequency": 4.2, "cubic_forces_at_classical_thermal_displacements_percent_of_harmonic": 24, "four_phonon_percent_of_heat_carrying_phonons_scattering": 10, "tunnelling_percent_of_conductivity": 24}, "ground_state": {"method": "r²SCAN", "program": "dft", "energy_above_hull_meV_per_atom": 0, "magnetic_order": "none"}, "notes_on_the_results": {"notes": ["The conductivity would be 9% higher without four-phonon scattering, and unchanged in the relaxation-time approximation.", "Our own correction for the longest sound waves, which phono3py's mesh samples poorly, gives 13% of the conductivity.", "The grains' walls are taken to scatter every phonon. The conductivity in grains includes 0.79 W/(m K) of tunnelling, which was calculated again with the walls' scattering added to the modes' widths. The values by axis within one grain include tunnelling.", "Tunnelling isn't calculated again for the mean values without four-phonon scattering and with one isotope of each element, but is held at 0.78 W/(m K).", "By the fitted force constants, the lowest optical mode at Γ is 99 cm⁻¹, moving the atoms mostly along a, with 88% of its kinetic energy on Ta; and the lowest mode of the waves that double the cell, at q = (0, 1/2, 1/2), is 71 cm⁻¹, moving the atoms mostly along a, with 79% of its kinetic energy on Ta and 14% on N. A mode can be low because its atoms are heavy, so these shares needn't show which atom is held most loosely.", "At 600 K its phonons are strongly damped. Heat then also shifts their frequencies, which is left out, and can change the value by a third or more.", "A separate calculation of its harmonic spectrum, by frozen waves, found no imaginary mode at its own wavevectors."]}, "run_times": {"this_property": ["Drawing of randomly displaced supercells: 3 s on 4 vCPUs (AMD EPYC).", "r²SCAN single point, 50 runs: from 5 s (96 atoms, 4 k-points) to 36 s (128 atoms, 2×2×2 k-mesh) on 16 vCPUs, summing to 13 min.", "r²SCAN DFPT permittivity and Born charges with their ground state (32 atoms, 45 k-points, further k-points of its own for the field's response): 16 s on 16 vCPUs (AMD EPYC).", "phono3py and FourPhonon, phonon Boltzmann transport with three-phonon scattering and randomly sampled four-phonon processes, after a fit of force constants to given forces (32 atoms, 210 three-phonon q-points): 9.8 min on 16 vCPUs (AMD EPYC).", "Together these used 6.1 vCPU-hours."]}}